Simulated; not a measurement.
{"formula": "RbBaPuO4", "space_group": "I4mm", "property": "magnetic ground state among collinear orders", "method": {"name": "r²SCAN+U (U = 1 eV on Pu)", "program": "dft", "known_error": "Our tests don't give its error for the magnetic order of a compound of Np or Pu, and it can choose the wrong order, or give one to a crystal that really has none."}, "notes": ["The moments are spins alone, and a site's is that within a sphere whose radius is about 0.4 of its atom's shortest bond.", "A label such as O1 counts that element's sites, in the structure's order.", "The values with spin–orbit coupling rest on a further run, with no atom moved and the spins started along c. All the others leave it out. A small change in an actinide's spin doesn't show that the coupling matters little.", "The moments on plutonium are the spins alone, without the orbital moment, which opposes the spin and is usually as large or larger. The real moments on plutonium, and their order, may be quite different, or they may vanish.", "With spin–orbit coupling a gap in r²SCAN+U is usually too narrow, so it needn't be nearer the real one than the gap without."], "caution": "Some of these results are doubtful; see the notes after them.", "structure": {"cell": {"a": 4.392, "c": 13.387}, "sites": [["Rb", "2a", 0, 0, 0], ["Ba", "2a", 0, 0, 0.2943], ["Pu", "2a", 0, 0, 0.6451], ["O", "2a", 0, 0, 0.494], ["O", "2a", 0, 0, 0.797], ["O", "4b", 0, 0.5, 0.1583]], "relaxed_in": "r²SCAN+U (U = 1 eV on Pu)", "starting_structure": "a calculated one from the Alexandria database"}, "values": {"magnetic_order": "antiferromagnetic", "kind_of_order_is_decided_in_this_method": true, "net_moment_μB_per_formula_unit": 0.0, "site_moments_μB": {"Pu": [2.7, -2.7], "O1": [0.08, -0.08], "O2": [0.09, -0.09]}, "with_spin_orbit": {"sizes_of_spin_moments_μB": {"Pu": 2.51}}, "without_it_on_the_same_k_points": {"sizes_of_spin_moments_μB": {"Pu": 2.7}}, "list_of_orders": [{"order": "the ground state's order (spins opposed in all of the Pu–Pu pairs at 4.40 Å and half at 7.38 Å)", "energy_meV_per_magnetic_atom": -8.3}, {"order": "spins opposed in half of the Pu–Pu pairs at 4.40 Å and half at 7.38 Å", "energy_meV_per_magnetic_atom": -5.0}, {"order": "spins opposed in none of the Pu–Pu pairs at 4.40 Å and all at 7.38 Å", "energy_meV_per_magnetic_atom": -0.9}, {"order": "parallel spins", "energy_meV_per_magnetic_atom": 0}]}, "ground_state": {"method": "r²SCAN+U", "program": "dft", "energy_above_hull_meV_per_atom": 0}, "notes_on_the_results": {"notes": ["By their coarse meshes of k-points, the list's energies can be several meV off.", "Spins are opposed in all of the Pu–Pu pairs at 4.39 Å and in none at 6.21 Å. The spins form alternating (110) layers, 3.1 Å apart. The pairs that O bridges at over 140° are Pu–O–Pu at 4.39 Å (171°), all opposed.", "This is the lowest state found from five collinear starts. The list's distances and energies, per Pu, are from rougher runs with fewer k-points, on the structure relaxed from parallel spins. With the two compared states relaxed and with the full k-points, this state lies 7.5 meV per Pu below parallel spins. The list leaves out the state without moments, which lies at +1823.", "The electrons with a U may settle in several states, and this is the lowest that a search found in this cell. The orbitals with a U have less symmetry than the starting structure, and the atoms were free to follow. A run that starts from free atoms' orbitals, with high parallel spins, ends instead in a metal. That lies 50 meV per atom above the lowest state that a search of the orbitals finds, with both on a starting guess that a learned potential had relaxed and DFT hadn't."]}}